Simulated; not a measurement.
{"formula": "CuSn2", "space_group": "Pnma", "property": "orbital make-up of the electronic states", "method": {"name": "r²SCAN, with Löwdin's projections of the states", "program": "our DFT code", "known_error": "In our tests on 61 crystals, our DFT code and VASP agreed within 0.05 eV on a centre and 1 point on a share nine times in ten, but another choice of orbitals often changes a share by 10 to 60% of itself, and typically moves a centre by 0.1 eV, or by 0.3 for an early metal's d and 0.7 for a metal's p."}, "notes": ["Our DFT code projects the states on free atoms' orbitals, made orthogonal by Löwdin's method, and our own script averages over energy, so counts and shares are approximate.", "A shell's centre is the mean energy of the middle 80% of its filled states, over all its element's atoms, and its marks are the means around their 10% and 90% points. Its count includes its share of the bonds, so a formally empty shell has one too.", "Energies are from the Fermi level, and states are counted down to −12 eV, or −17 for Sn 5s and Sn 5p. A shell may have gaps between its marks, so its centre is a mean and needn't be a level. Weight in a distant band can pull a mark far out, and the centre too.", "Densities of states are of both spins, and are converged to about 5%, except beside narrow peaks and in dips. Those at the Fermi level are averaged over about 0.1 eV, so beside a steep edge they take in its tail.", "The rest of the states lies in shells that aren't named, such as most elements' outer s, or in no orbital, as between the atoms. Most metals' empty p shells aren't projected on, so their neighbours' counts and shares take in part of that weight.", "These states are calculated without spin–orbit coupling, which would split Sn 5p.", "The remaining notes are on the crystal's structure and ground state.", "r²SCAN puts grey tin, the reference for Sn, about 0.1 eV per atom too far below white tin, the metal (against the real difference in Mehl et al., arXiv:2010.07168). So a metal's formation energy can be about 0.1 eV too high for each Sn atom, as our fit to measured intermetallics also finds, with a wide scatter. That changes its energy above the hull only where elemental Sn is a competing phase."], "caution": "The crystal's structure or ground state is in some doubt; see the notes after the results.", "structure": {"cell": {"a": 5.364, "b": 4.116, "c": 11.614}, "sites": [["Cu", "4c", 0.1285, 0.25, 0.0293], ["Sn", "4c", 0.1223, 0.25, 0.4084], ["Sn", "4c", 0.3913, 0.25, 0.6855]], "relaxed_in": "r²SCAN", "starting_structure": "a calculated one from the Open Quantum Materials Database"}, "values": {"filled_shells": {"Cu 3d": {"electrons_per_atom": 9.7, "centre_eV": -3.61, "lower_mark_eV": -4.5, "upper_mark_eV": -2.7}, "Sn 5s": {"electrons_per_atom": 1.6, "centre_eV": -6.88, "lower_mark_eV": -10.1, "upper_mark_eV": -1.8}, "Sn 5p": {"electrons_per_atom": 2.5, "centre_eV": -3.47, "lower_mark_eV": -8.3, "upper_mark_eV": -0.7}}, "states_at_the_fermi_level_per_eV_per_atom": 0.37, "mean_states_per_eV_per_atom_in_ranges_from_the_fermi_level": {"−1.5 to 0 eV": 0.41, "−0.3 to 0 eV": 0.34, "0 to 0.3 eV": 0.4, "0 to 1.5 eV": 0.4}, "shares_at_the_fermi_level_percent": {"Sn 5p": 65, "Sn 5s": 17, "Cu 3d": 8, "the rest": 10}, "states_at_the_fermi_level_per_eV_per_atom_of_its_element": {"Cu 3d": 0.088, "Sn 5s": 0.095, "Sn 5p": 0.36}}, "ground_state": {"method": "r²SCAN", "program": "our DFT code", "energy_above_hull_meV_per_atom": 118, "magnetic_order": "none"}, "notes_on_the_results": {"notes": ["Within 1.5 eV of the Fermi level the density of states, per eV and atom and averaged over about 0.1 eV, is highest (0.49) at −1.15 eV. Within 1.5 eV of the Fermi level it is lowest (0.33) at +0.80 eV.", "The remaining notes are on the crystal's structure and ground state.", "Another structure of this formula, one from Alexandria in space group R-3m, lies 25 meV per atom below the crystal."]}, "run_times": {"this_property": ["Our DFT code, r²SCAN single point with density of states (12 atoms, 189 k-points, 1,152-point k-mesh for the density of states): 62 s on 16 vCPUs (Intel Xeon)."]}}